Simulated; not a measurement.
{"formula": "BiGa2BO6", "space_group": "C2/c", "property": "refractive index and optical absorption", "method": {"name": "r²SCAN by independent particles, moved to HSE06's gap, without excitons, local fields, phonons or spin–orbit coupling", "program": "dft", "known_error": "In our tests on 54 crystals with direct gaps over 1.2 eV, it missed the refractive index measured below the gap by 3% on average, while Abbe numbers were about a quarter too high, and absorption near the edge was often only half the measured."}, "notes": ["If p, d or f levels of Bi form a band edge, spin–orbit coupling mixes them, which can brighten a weak or forbidden transition, though not one that parity forbids, and can shrink the spread between polarisations.", "The onsets share the error of HSE06's gap. In our tests on 56 compounds of Tl, Pb or Bi, HSE06 without spin–orbit coupling missed the measured gap by 0.5 eV on average, and was usually too wide.", "Coordinates of k are in the reciprocal axes of the conventional cell.", "The remaining notes are on the crystal's structure and ground state.", "With spin–orbit coupling a gap in r²SCAN is usually too narrow, so it needn't be nearer the real one than the gap without."], "caution": "Some of these results are doubtful; see the notes after them.", "structure": {"cell": {"a": 10.525, "b": 8.685, "c": 6.043, "beta": 118.98}, "sites": [["Bi", "4e", 0, 0.1874, 0.25], ["Ga", "8f", 0.2026, 0.4325, 0.1399], ["B", "4e", 0, 0.8187, 0.25], ["O", "8f", 0.0853, 0.2694, 0.9799], ["O", "8f", 0.0987, 0.0841, 0.6978], ["O", "8f", 0.1662, 0.4106, 0.4136]], "relaxed_in": "r²SCAN", "starting_structure": "a calculated one from the Alexandria database"}, "values": {"refractive_index_at_long_wavelengths": 1.98, "electronic_permittivity": 3.92, "refractive_index_at_589_nm": 2.03, "refractive_index_at_589_nm_by_polarisation": {"nearly perpendicular to the bc plane": 1.99, "along b": 2.03, "at 3° from c": 2.06}, "birefringence_at_long_wavelengths": 0.077, "birefringence_at_589_nm": 0.078, "abbe_number": 28, "onset_of_direct_absorption_at_1_per_μm_eV": 4.82, "onset_above_band_gap_eV": 0.46, "onset_of_direct_absorption_at_10_per_μm_eV": 5.03, "direct_absorption_at_589_nm_per_μm": 0, "efficiency_of_an_ideal_solar_cell_0.5_μm_thick_by_direct_absorption_percent": 0.0}, "ground_state": {"method": "r²SCAN", "program": "dft", "energy_above_hull_meV_per_atom": 83, "magnetic_order": "none"}, "notes_on_the_results": {"notes": ["Every transition is moved up by 0.77 eV, which makes the least direct gap 4.38 eV, as in HSE06. That is also its band gap, to within 0.02 eV.", "The transition across r²SCAN's least direct gap, at a point near k = (0.68, 0, 0.09), is weak: its Kane energy 2|p|²/m is 0.02 eV, as a mean over polarisations. The first transition at that point whose mean Kane energy is 1 eV or more lies 0.67 eV higher.", "Direct absorption that is under 1 per μm, but can still matter in a thick piece, begins at the least direct gap of 4.38 eV.", "Some polarisation reaches 1 per μm at 4.72 eV, and at 4.86 eV all of them do, a spread of 0.13 eV. The first polarisation lies along b and the last at 10° from c, 90° apart.", "Up to 11 eV, the mean ε₂, smoothed by 0.1 eV, has peaks of 4.4 at 5.8 eV and 4.6 at 7.7 eV.", "Spin–orbit coupling, which is left out, narrows the least direct gap by 0.47 eV, and may move the onsets by as much.", "The remaining notes are on the crystal's structure and ground state.", "Without spin–orbit coupling, a wide gap in r²SCAN of an oxide of Bi is typically within about 10% of the measured edge of absorption."]}, "run_times": {"this_property": ["HSE06 single point with band energies (20 atoms, 3×3×3 k-mesh, bands at 8 k-points): 20 s on 16 vCPUs (AMD EPYC).", "r²SCAN single point with independent-particle optics (20 atoms, 75 k-points, 135 bands, k·p interpolation between the k-points): 64 s on 4 vCPUs (AMD EPYC).", "r²SCAN single point with independent-particle optics (20 atoms, 75 k-points, 1 k-point for the optics, 33 empty bands): 25 s on 4 vCPUs (AMD EPYC).", "Together these used 11 vCPU-minutes."]}}